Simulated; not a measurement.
{"property": "hyperfine couplings of a paramagnetic defect, as ESR and ENDOR would see them", "host": "crystalline InGaZnO₄, with Ga and Zn ordered in rows", "formula": "InGaZnO4", "defect": "N on a site of O", "symbol": "N_O", "charge": 0, "spin_S": "1/2", "lies_on": "site 3 of O's 4 kinds (2 Ga and 2 Zn at a mean 2.03 Å in the crystal)", "method": "Every coupling is calculated by DFT, and not measured, in the plane-wave PAW program VASP 6.6.1 (a patched build), with the tensors as in Szász, Hornos, Marsman and Gali (Phys. Rev. B 88, 075202). Each is under its method's name: the screened hybrid HSE06; DD-PBE0, an unscreened hybrid with a share of 1/ε∞ = 0.247 of exact exchange (with ε∞ from r²SCAN in our DFT code); the meta-GGA r²SCAN; or the GGA PBEsol. With less exact exchange a trapped carrier tends to spread further. The cell has 168 sites, on r²SCAN's lattice from our DFT code, with the Γ point alone, a cutoff of 405 eV and the PAW files Ga_d_GW, In_d, N, O and Zn_GW. The starting structure and the spin came from an earlier search over sites, shapes and spins, in r²SCAN and HSE06 in our DFT code. HSE06 relaxed it at that spin, aiming at forces under 0.05 eV/Å. Each method was then made self-consistent at that one structure and spin, from HSE06's orbitals. The contact term includes VASP's perturbative term for the core's polarisation at N and O, which VASP finds with a GGA's potential in every method. It leaves out the frozen core's polarisation at Ga, In and Zn. The calculation is scalar-relativistic, with no spin–orbit coupling, and so has no g shift and no orbital term. It has no vibrations either. Nuclear spins, moments and abundances are from EasySpin's table, after Stone (IAEA INDC(NDS)-0658 and 0650). For Zn the quadrupole moment is from Stone's later table (INDC(NDS)-0833).", "lab_check": "For nuclei other than transition-metal guests' own, the method passed its check against 73 measured couplings of 45 centres: HSE06's median error in a coupling's size was 7%, with 65 within 30%. DD-PBE0's was 7%, r²SCAN's 10% and PBEsol's 19%. HSE06's median error in 16 measured quadrupole couplings' sizes was 8%, and 58 of 71 centres had the point group of their source's model. Signs weren't checked, and many of the measured values were read from abstracts or from others' tables. Another 8 measured centres have no finished calculation.", "known_error": "In tests in HSE06 on a few centres, the largest coupling of the atom with the most spin changed by up to 7% in a cell twice as large (5 centres, in SiC, AlN, Si₃N₄ and HfO₂), by up to 3% with a higher cutoff and finer grids (9 centres), and by under 1% when relaxed further (10). In the first two of those tests, weaker couplings changed by up to 11% and 6%. All of those were at the Γ point. For five more centres in smaller cells of InGaZnO₄, In₂O₃ and ZnO, three of them at a mean-value point, the higher cutoff and finer grids changed none by over 4%. In narrower gaps the spin reaches further, and the errors are larger: for Se⁺ in Si, in PBEsol, 512 sites on a mesh changed the nearest Si's coupling by about 20%, and a weaker one by over a factor of two. Each PAW file was tested on a few small radicals or free ions, against all-electron X2C in PySCF in the same functional, with the coupling's operator by our own code. Each isotope below has VASP's error in a for the worst test with s-like spin, and for the worst with pure p or d spin, whose a comes from polarisation alone, where there was such a test. Those errors are percentages of the all-electron HSE06 value, and a positive one lies on the side away from zero. With p or d spin, much of r²SCAN's and PBEsol's difference from HSE06 in a is this error in the core's treatment, so b and the atoms' spins compare the functionals more fairly. The field gradients weren't tested in that way. Quadrupole couplings of B, Zn, Ga, Ge and In may be somewhat off. Searching 61 defects again, with three times the random moves, found a lower state at 7 of their 183 stable charges (4%).", "definitions": "Couplings are for H = S·A·I, with the state's whole spin S, and include the sign of the isotope's magnetic moment. The isotropic part a is the contact term. The axial part b is half of the dipolar principal value of largest size, so an axial tensor has a + 2b along its axis and a − b across it. At g = 2, 28.0 MHz splits a line by 1 mT. Vzz is the electric field gradient's principal value of largest size, and η is |Vxx − Vyy|/|Vzz|. In the methods other than HSE06, b and Vzz are from the principal values whose axes lie nearest to HSE06's. An atom's spin is the net spin, in electrons, of all the space that is nearer to it than to any other atom, so a vacancy's is shared among its neighbours. The parts by angular momentum are those within its PAW sphere, which misses much of a diffuse orbital and can take in some of a neighbour's. Places are in Å from the defect's middle. They and the axes are in the Cartesian frame of the primitive cell below. A small v is a vacancy.", "structure_in_HSE06": {"in_words": "One N lies on a 4-fold site of O, with 2 Ga at 1.92 Å and 1 Zn at 1.98 Å.", "atoms_as_element_x_y_z_spin": ["N 0.00 0.00 0.00 0.84", "Ga -1.64 0.98 -0.15 -0.01", "Ga 0.02 -1.91 -0.15 -0.01", "Zn 1.70 0.98 -0.19 0.00", "Zn 0.08 0.04 2.50 0.02", "O 0.00 -1.87 2.05 0.03", "O -1.62 0.94 2.05 0.03", "O -1.62 0.97 -2.10 0.02", "O 0.03 -1.89 -2.10 0.02", "O 1.67 0.97 -2.20 0.02", "O 1.78 1.02 2.19 0.01"]}, "spin_on_all_atoms_by_element": {"HSE06": {"Ga": -0.01, "In": 0.0, "N": 0.84, "O": 0.15, "Zn": 0.02}, "DD-PBE0": {"Ga": -0.01, "In": 0.0, "N": 0.84, "O": 0.15, "Zn": 0.02}, "r²SCAN": {"Ga": -0.02, "In": 0.0, "N": 0.81, "O": 0.17, "Zn": 0.03}, "PBEsol": {"Ga": -0.01, "In": 0.0, "N": 0.73, "O": 0.23, "Zn": 0.05}}, "isotopes": {"¹⁴N": {"I": "1", "γ/2π_MHz/T": 3.078, "Q_barn": 0.02044, "natural_abundance_percent": 99.632, "tests_on_radicals": {"with s-like spin": {"all_electron_a_in_HSE06_MHz": 127, "VASP's_error_percent": {"HSE06": 2, "r²SCAN": 13, "PBEsol": 5}}, "with pure p spin": {"all_electron_a_in_HSE06_MHz": 26.2, "VASP's_error_percent": {"HSE06": 6, "r²SCAN": 67, "PBEsol": 22}}, "VASP's_error_in_b_in_HSE06_percent": 3}}, "⁶⁹Ga": {"I": "3/2", "γ/2π_MHz/T": 10.248, "Q_barn": 0.171, "natural_abundance_percent": 60.108, "tests_on_radicals": {"with s-like spin": {"all_electron_a_in_HSE06_MHz": 1783, "VASP's_error_percent": {"HSE06": -1, "r²SCAN": -3, "PBEsol": 0}}, "with pure p spin": {"all_electron_a_in_HSE06_MHz": -310, "VASP's_error_percent": {"HSE06": 22, "r²SCAN": 31, "PBEsol": 5}}, "VASP's_error_in_b_in_HSE06_percent": -2}}, "¹⁷O": {"I": "5/2", "γ/2π_MHz/T": -5.774, "Q_barn": -0.0256, "natural_abundance_percent": 0.038, "tests_on_radicals": {"with s-like spin": {"all_electron_a_in_HSE06_MHz": -275, "VASP's_error_percent": {"HSE06": 3, "r²SCAN": 15, "PBEsol": 6}}, "with pure p spin": {"all_electron_a_in_HSE06_MHz": -58.8, "VASP's_error_percent": {"HSE06": 5, "r²SCAN": 69, "PBEsol": 19}}, "VASP's_error_in_b_in_HSE06_percent": 2}}, "¹¹⁵In": {"I": "9/2", "γ/2π_MHz/T": 9.386, "Q_barn": 0.77, "natural_abundance_percent": 95.71, "tests_on_radicals": {"with s-like spin": {"all_electron_a_in_HSE06_MHz": 3007, "VASP's_error_percent": {"HSE06": -3, "r²SCAN": 0, "PBEsol": 1}}, "with pure p spin": {"all_electron_a_in_HSE06_MHz": -489, "VASP's_error_percent": {"HSE06": -3, "r²SCAN": 2, "PBEsol": -2}}, "VASP's_error_in_b_in_HSE06_percent": 0}}, "⁶⁷Zn": {"I": "5/2", "γ/2π_MHz/T": 2.669, "Q_barn": 0.122, "natural_abundance_percent": 4.1, "tests_on_radicals": {"with s-like spin": {"all_electron_a_in_HSE06_MHz": 577, "VASP's_error_percent": {"HSE06": -2, "r²SCAN": -1, "PBEsol": 0}}, "VASP's_error_in_b_in_HSE06_percent": 3}}}, "about_the_shells": "No symmetry was imposed on the runs. The approximate point group has those of the crystal's operations that keep the nearby atoms within 0.07 Å (0.2 Å in a flexible network, if its bonds match), and the main spins and their couplings within 15%, in HSE06 or on a mesh if one was run. Spins and tensors are averaged over it, since the supercell and its k-point often have less symmetry than the defect. Where they split like nuclei by more than that, the group found is too low. A shell is the nuclei of one element that lie about as far from the defect's middle and whose principal values match within about 5% of the largest, by symmetry or by chance. Its values are their mean, and its place, neighbours and axis are those of one of them. Only the defect's own atoms, those with the most spin and the most strongly coupled are given, and none that lies nearly as close to the defect's image in the next cell. The values are for one frozen structure, whose spin can be gathered on fewer atoms than ESR finds. A real centre that hops or tunnels between like distortions shows their average, and one on another of the host's sites may differ.", "approximate_point_group": "Cs", "shells": [{"nucleus": "¹⁴N", "count": 1, "role": "the defect's own and the one with the most spin in HSE06", "place_Å": "0.00 0.00 0.00", "neighbours": "2 Ga at 1.92 Å and 1 Zn at 1.98 Å", "spin_on_each_atom": {"HSE06": 0.843, "DD-PBE0": 0.843, "r²SCAN": 0.815, "PBEsol": 0.73}, "spin_in_its_sphere_in_HSE06": {"s": 0.022, "p": 0.548}, "isotropic_a_MHz": {"HSE06": 31.1, "DD-PBE0": 30.8, "r²SCAN": 58.5, "PBEsol": 24.0}, "core's_part_of_a_in_HSE06_MHz": -40.0, "axial_b_MHz": {"HSE06": 39.1, "DD-PBE0": 39.2, "r²SCAN": 38.5, "PBEsol": 33.9}, "principal_values_in_HSE06_MHz": [109, -8.01, -7.99], "axis_of_b_in_HSE06": "-0.06 -0.04 1.00", "quadrupole_coupling_eQVzz/h_MHz": {"HSE06": 4.54, "DD-PBE0": 4.54, "r²SCAN": 4.23, "PBEsol": 3.67}, "η_in_HSE06": 0.26}, {"nucleus": "⁶⁹Ga", "count": 2, "place_Å": "0.02 -1.91 -0.15", "from_the_nearest_atom_with_the_most_spin_Å": 1.92, "neighbours": "4 O at 1.87 to 2.20 Å and 1 N at 1.92 Å", "spin_on_each_atom": {"HSE06": -0.007, "DD-PBE0": -0.007, "r²SCAN": -0.009, "PBEsol": -0.005}, "spin_in_its_sphere_in_HSE06": {"s": -0.007, "p": -0.009, "d": 0.004}, "isotropic_a_MHz": {"HSE06": -123, "DD-PBE0": -123, "r²SCAN": -126, "PBEsol": -112}, "axial_b_MHz": {"HSE06": 1.56, "DD-PBE0": 1.56, "r²SCAN": 1.69, "PBEsol": 1.33}, "principal_values_in_HSE06_MHz": [-126, -124, -120], "axis_of_b_in_HSE06": "-0.11 -0.27 0.96", "quadrupole_coupling_eQVzz/h_MHz": {"HSE06": 19.7, "DD-PBE0": 19.7, "r²SCAN": 19.1, "PBEsol": 18.1}, "η_in_HSE06": 0.95}, {"nucleus": "¹⁷O", "count": 2, "place_Å": "0.00 -1.87 2.05", "from_the_nearest_atom_with_the_most_spin_Å": 2.77, "neighbours": "2 Ga at 1.88 to 2.20 Å and 2 Zn at 1.97 to 1.98 Å", "spin_on_each_atom": {"HSE06": 0.032, "DD-PBE0": 0.032, "r²SCAN": 0.035, "PBEsol": 0.042}, "spin_in_its_sphere_in_HSE06": {"s": 0.002, "p": 0.029}, "isotropic_a_MHz": {"HSE06": -15.1, "DD-PBE0": -15.1, "r²SCAN": -15.7, "PBEsol": -12.6}, "core's_part_of_a_in_HSE06_MHz": 4.62, "axial_b_MHz": {"HSE06": -6.0, "DD-PBE0": -5.99, "r²SCAN": -6.54, "PBEsol": -7.23}, "principal_values_in_HSE06_MHz": [-27.1, -9.19, -9.02], "axis_of_b_in_HSE06": "-0.03 0.85 -0.52", "quadrupole_coupling_eQVzz/h_MHz": {"HSE06": 2.84, "DD-PBE0": 2.85, "r²SCAN": 2.83, "PBEsol": 2.88}, "η_in_HSE06": 0.86}, {"nucleus": "¹¹⁵In", "count": 1, "place_Å": "0.03 0.02 -3.22", "from_the_nearest_atom_with_the_most_spin_Å": 3.22, "neighbours": "6 O at 2.14 to 2.22 Å", "spin_on_each_atom": {"HSE06": -0.001, "DD-PBE0": -0.001, "r²SCAN": -0.002, "PBEsol": -0.001}, "spin_in_its_sphere_in_HSE06": {"s": -0.001, "p": -0.001}, "isotropic_a_MHz": {"HSE06": -25.6, "DD-PBE0": -25.2, "r²SCAN": -24.4, "PBEsol": -20.7}, "axial_b_MHz": {"HSE06": -0.27, "DD-PBE0": -0.27, "r²SCAN": -0.36, "PBEsol": -0.14}, "principal_values_in_HSE06_MHz": [-26.1, -25.4, -25.2], "axis_of_b_in_HSE06": "-0.30 -0.17 0.94", "quadrupole_coupling_eQVzz/h_MHz": {"HSE06": 152, "DD-PBE0": 152, "r²SCAN": 145, "PBEsol": 147}, "η_in_HSE06": 0.87}, {"nucleus": "⁶⁷Zn", "count": 1, "place_Å": "1.70 0.98 -0.19", "from_the_nearest_atom_with_the_most_spin_Å": 1.98, "neighbours": "1 N at 1.98 Å and 3 O at 1.98 to 2.00 Å", "spin_on_each_atom": {"HSE06": 0.004, "DD-PBE0": 0.004, "r²SCAN": 0.007, "PBEsol": 0.013}, "spin_in_its_sphere_in_HSE06": {"s": -0.006, "p": -0.005, "d": 0.012}, "isotropic_a_MHz": {"HSE06": -23.3, "DD-PBE0": -23.2, "r²SCAN": -25.4, "PBEsol": -21.5}, "axial_b_MHz": {"HSE06": -1.39, "DD-PBE0": -1.39, "r²SCAN": -1.77, "PBEsol": -2.25}, "principal_values_in_HSE06_MHz": [-26.1, -22.6, -21.2], "axis_of_b_in_HSE06": "-0.50 0.87 0.00", "quadrupole_coupling_eQVzz/h_MHz": {"HSE06": -10.0, "DD-PBE0": -10.1, "r²SCAN": -9.65, "PBEsol": -9.64}, "η_in_HSE06": 0.31}, {"nucleus": "⁶⁷Zn", "count": 1, "place_Å": "0.08 0.04 2.50", "from_the_nearest_atom_with_the_most_spin_Å": 2.5, "neighbours": "4 O at 1.95 to 1.99 Å", "spin_on_each_atom": {"HSE06": 0.018, "DD-PBE0": 0.019, "r²SCAN": 0.022, "PBEsol": 0.031}, "spin_in_its_sphere_in_HSE06": {"s": -0.004, "p": -0.002, "d": 0.017}, "isotropic_a_MHz": {"HSE06": -16.5, "DD-PBE0": -16.5, "r²SCAN": -19.2, "PBEsol": -12.8}, "axial_b_MHz": {"HSE06": 2.48, "DD-PBE0": 2.49, "r²SCAN": 3.01, "PBEsol": 3.67}, "principal_values_in_HSE06_MHz": [-19.1, -18.8, -11.5], "axis_of_b_in_HSE06": "-0.05 -0.03 1.00", "quadrupole_coupling_eQVzz/h_MHz": {"HSE06": -4.92, "DD-PBE0": -4.92, "r²SCAN": -4.93, "PBEsol": -5.0}, "η_in_HSE06": 0.83}, {"nucleus": "¹⁷O", "count": 1, "place_Å": "1.67 0.97 -2.20", "from_the_nearest_atom_with_the_most_spin_Å": 2.93, "neighbours": "1 Zn at 2.00 Å and 3 In at 2.15 to 2.16 Å", "spin_on_each_atom": {"HSE06": 0.021, "DD-PBE0": 0.021, "r²SCAN": 0.025, "PBEsol": 0.034}, "spin_in_its_sphere_in_HSE06": {"s": 0.001, "p": 0.019}, "isotropic_a_MHz": {"HSE06": -8.62, "DD-PBE0": -8.62, "r²SCAN": -9.56, "PBEsol": -7.89}, "core's_part_of_a_in_HSE06_MHz": 3.08, "axial_b_MHz": {"HSE06": -4.02, "DD-PBE0": -4.01, "r²SCAN": -4.72, "PBEsol": -5.74}, "principal_values_in_HSE06_MHz": [-16.7, -4.69, -4.5], "axis_of_b_in_HSE06": "-0.54 -0.31 0.78", "quadrupole_coupling_eQVzz/h_MHz": {"HSE06": 0.55, "DD-PBE0": 0.56, "r²SCAN": 0.46, "PBEsol": 0.21}, "η_in_HSE06": 0.1}, {"nucleus": "¹⁷O", "count": 2, "place_Å": "0.03 -1.89 -2.10", "from_the_nearest_atom_with_the_most_spin_Å": 2.83, "neighbours": "1 Ga at 1.95 Å and 3 In at 2.20 to 2.22 Å", "spin_on_each_atom": {"HSE06": 0.022, "DD-PBE0": 0.022, "r²SCAN": 0.024, "PBEsol": 0.028}, "spin_in_its_sphere_in_HSE06": {"s": 0.001, "p": 0.019}, "isotropic_a_MHz": {"HSE06": -6.59, "DD-PBE0": -6.58, "r²SCAN": -6.76, "PBEsol": -4.14}, "core's_part_of_a_in_HSE06_MHz": 3.14, "axial_b_MHz": {"HSE06": -4.11, "DD-PBE0": -4.1, "r²SCAN": -4.5, "PBEsol": -4.87}, "principal_values_in_HSE06_MHz": [-14.8, -2.56, -2.4], "axis_of_b_in_HSE06": "0.01 0.77 0.64", "quadrupole_coupling_eQVzz/h_MHz": {"HSE06": -1.41, "DD-PBE0": -1.4, "r²SCAN": -1.32, "PBEsol": -1.36}, "η_in_HSE06": 0.17}], "agreement_between_methods": {"about": "Each is against HSE06. The overlap is 1 − Σ|s − s′|/Σ(|s| + |s′|) over all atoms, and is 1 where their spins are the same. The counts and the mean are over the shells above that have a principal value of 5 MHz or more in HSE06, and the mean is of the changes' sizes, in the principal value whose axis lies nearest to that of HSE06's largest. DD-PBE0 has nearly HSE06's share of exact exchange in this host, so their agreement is little test.", "DD-PBE0": {"overlap_of_the_atoms'_spins": 1.0, "shells_with_the_same_sign_of_a": "8 of 8", "same_strongest_shell": true, "mean_change_in_the_largest_principal_value_percent": 0}, "r²SCAN": {"overlap_of_the_atoms'_spins": 0.97, "shells_with_the_same_sign_of_a": "8 of 8", "same_strongest_shell": false, "mean_change_in_the_largest_principal_value_percent": 11}, "PBEsol": {"overlap_of_the_atoms'_spins": 0.89, "shells_with_the_same_sign_of_a": "8 of 8", "same_strongest_shell": true, "mean_change_in_the_largest_principal_value_percent": 10}}, "host_crystal": {"space_group": "P2/m", "primitive_cell_Å": ["6.6346 0.0248 0.0275", "-1.6479 2.8543 0.0000", "1.6985 0.9806 8.6074"], "supercell_matrix": [[-2, -3, 1], [0, 3, -1], [-1, -3, -1]], "nearest_image_Å": 13.2}, "run_times": ["a rough start in PBEsol or PBEsol+U, an HSE06 relaxation, and the couplings in HSE06 and then in the three other methods, in VASP (168 atoms): 6,982 s on 32 vCPUs (AMD EPYC)."]}